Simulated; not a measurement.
{"formula": "GdFeO3", "space_group": "Pnma", "property": "relaxed structure and ground state", "method": {"name": "r²SCAN+rVV10", "program": "dft", "in_general": "The crystal is relaxed with density functional theory in a plane-wave PAW code, using r²SCAN+rVV10, with spin. That is r²SCAN, a meta-GGA functional, with the nonlocal rVV10 term for dispersion forces. DFT starts from a learned potential's guess (PET-MAD or PET-OMat) where that lies near the starting structure, and from the starting structure too where the guess goes far. A few collinear magnetic orders are tried wherever a moment survives, and the relaxation keeps the starting symmetry unless such an order lowers it. All this is at 0 K, for perfectly ordered crystals, without zero-point energy, spin–orbit coupling or a Hubbard U."}, "structure": {"cell": {"a": 5.602, "b": 7.632, "c": 5.316}, "sites": [["Gd", "4c", 0.0652, 0.25, 0.4831], ["Fe", "4a", 0, 0, 0], ["O", "4c", 0.4672, 0.25, 0.6022], ["O", "8d", 0.1984, 0.5529, 0.6962]], "relaxed_in": "r²SCAN+rVV10", "starting_structure": "a measured one from the Crystallography Open Database", "before_relaxation": {"space_group": "Pnma", "cell": {"a": 5.609, "b": 7.669, "c": 5.349}, "sites": [["Gd", "4c", 0.0629, 0.25, 0.4846], ["Fe", "4a", 0, 0, 0], ["O", "4c", 0.4569, 0.25, 0.6116], ["O", "8d", 0.1979, 0.5521, 0.696]]}}, "values": {"volume_Å3_per_atom": 11.36, "density_g_per_cm3": 7.63, "formation_energy_eV_per_atom": -2.821, "cohesive_energy_eV_per_atom": 6.37, "band_gap_eV": 1.66, "least_direct_gap_eV": 1.66, "magnetic_order": "antiferromagnetic", "net_spin_moment_μB_per_formula_unit": 0.0, "largest_atomic_spin_moment_μB": 6.85}, "measured": ["Measured at an unlisted temperature: a = 5.609 Å, b = 7.669 Å and c = 5.349 Å (Blasco et al., Journal of Solid State Chemistry 179, 898, 2006; COD 1528359). The relaxed volume is 1.2% smaller. In the measured cell, the relaxed fractional coordinates put every atom within 0.08 Å of its measured place."], "notes_on_the_results": {"notes": ["Relaxed GdFeO₃: space group Pnma, 20 atoms in the primitive cell, 11.36 Å³ per atom, 7.63 g/cm³", "Neighbours: Gd has 8 O at 2.27 to 2.68 Å [1 more O at 3.16 Å]. Fe has 6 O (2 at 1.99, 2 at 2.00 and 2 at 2.03 Å) [FeO₆ octahedron]. O1 has 2 Fe at 1.99 Å (147° apart) and 2 Gd at 2.27 and 2.34 Å. O2 has 2 Fe at 2.00 and 2.03 Å (147° apart) and 3 Gd (1 at 2.31, 1 at 2.52 and 1 at 2.68 Å). The shortest Gd–Fe distance is 3.10 Å, Gd–Gd 3.74 Å and Fe–Fe 3.82 Å.", "Formation energy: −2.821 eV per atom, from ferromagnetic hcp Gd (space group P6_3/mmc), ferromagnetic bcc Fe (space group Im-3m) and O₂ molecules.", "Magnetism: undecided, since the lowest states are too close to rank with confidence. One has a net moment of 3.5 μB per formula unit, and the results here are for another, which is antiferromagnetic, with no net moment. Fe spins are opposed in all of the Fe–Fe pairs at 3.82 Å and in all at 3.86 Å. Gd spins are opposed in all of the Gd–Gd pairs at 3.74 Å and in all at 3.89 Å. The spins form (011) layers 1.2 Å apart, two up and two down. The pairs of Fe spins that O bridges at over 140° are Fe–O–Fe at 3.82 Å (147°) and 3.86 Å (147°), all opposed. The moments within atomic spheres, whose radii are about 0.4 of each atom's shortest bond and so grow with it, are Gd ±6.85, Fe ±3.79 μB.", "This is the lowest state found from 37 collinear starts. On the structure relaxed from parallel spins, rougher runs with fewer k-points give the states these energies in meV per Gd or Fe atom, by the share of pairs that are opposed: this order (all of Fe–Fe at 3.83 Å, all at 3.88 Å, all of Gd–Gd at 3.76 Å and all at 3.91 Å), −149; all of Fe–Fe at 3.83 Å, all at 3.88 Å, all of Gd–Gd at 3.76 Å and none at 3.91 Å, −149; all of Fe–Fe at 3.83 Å, all at 3.88 Å, half of Gd–Gd at 3.76 Å and half at 3.91 Å, −149; Fe opposed to Gd, −16.8; parallel, 0. With each relaxed and with the full k-points, this state lies 154 meV per Gd or Fe atom below parallel spins. The list leaves out further states, from −149 up. In the list, the state at 0 is a metal.", "Band gap (r²SCAN+rVV10): 1.66 eV, direct, at the zone-boundary point k = (0, 0.5, 0.5). Here k is in the reciprocal axes of the conventional cell."]}, "run_times": {"this_calculation": ["r²SCAN+rVV10 single point (20 atoms, 36 k-points, spin-polarised): 50 s on 4 vCPUs (AMD EPYC).", "r²SCAN+rVV10 single point, 42 runs (spin-polarised): from 11 s (20 atoms, 90 k-points, light settings) to 2.0 min (20 atoms, 180 k-points) on 16 vCPUs, summing to 29 min.", "r²SCAN+rVV10 relaxation, 3 runs (20 atoms, spin-polarised, 6 steps): from 80 s to 1.7 min (both of those: 36 k-points) on 16 vCPUs (AMD EPYC), summing to 4.4 min.", "r²SCAN+rVV10 single point with band energies, 2 runs (20 atoms, 180 k-points, spin-polarised): 66 s (bands at 35 k-points) and 1.7 min (bands at 102 k-points) on 16 vCPUs (AMD EPYC).", "Together these used 9.7 vCPU-hours."]}}